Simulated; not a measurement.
{"formula": "C4H12N6", "space_group": "P2_1/c", "property": "band gap", "method": {"name": "HSE06, without phonons or spin–orbit coupling, but for the values that name the coupling", "program": "dft", "known_error": "In our tests on crystals of molecules or rare-gas atoms, HSE06's gap was 2 to 4.6 eV narrower than our G₀W₀'s and 3.8 narrower than one measured band gap, though 0.3 above one edge of absorption."}, "notes": ["Coordinates of k are in the reciprocal axes of the conventional cell."], "values": {"band_gap_eV": 5.94, "gap_type": "indirect", "valence_top_at": "zone-boundary point k = (0.5, 0.5, −0.5)", "conduction_bottom_at": "zone-boundary point k = (0.5, 0, 0)", "least_direct_gap_eV": 6.28, "least_direct_gap_at": "zone-boundary point k = (0, 0.5, 0.5)", "band_gap_with_spin_orbit_eV": 5.94}, "structure": {"cell": {"a": 6.168, "b": 4.774, "c": 12.529, "beta": 117.71}, "sites": [["C", "4e", 0.2096, 0.1873, 0.4611], ["C", "4e", 0.2821, 0.5971, 0.1326], ["H", "4e", -0.0002, 0.0398, 0.1041], ["H", "4e", 0.1523, 0.5687, 0.2561], ["H", "4e", 0.2603, 0.009, 0.4215], ["H", "4e", 0.3348, 0.769, 0.0903], ["H", "4e", 0.3745, 0.1925, 0.0184], ["H", "4e", 0.4459, 0.0264, 0.688], ["N", "4e", 0.0412, 0.1386, 0.8632], ["N", "4e", 0.1058, 0.0874, 0.5384], ["N", "4e", 0.1868, 0.7193, 0.2074]], "relaxed_in": "r²SCAN+rVV10", "starting_structure": "a measured one from the Crystallography Open Database"}, "ground_state": {"method": "r²SCAN+rVV10", "program": "dft", "energy_above_hull_meV_per_atom": 281, "band_gap_eV": 4.84, "magnetic_order": "none"}, "notes_on_the_results": {"notes": ["Spin–orbit coupling doesn't change the gap in r²SCAN on this structure, and so is taken not to change HSE06's.", "The remaining notes are on the crystal's structure and ground state.", "Its volume ends 6% smaller than in the measured structure from which it began. The calculation leaves out thermal and zero-point expansion."]}, "run_times": {"this_property": ["HSE06 single point with band energies (44 atoms, 18 k-points, bands at 8 k-points): 16 s on 16 vCPUs (AMD EPYC).", "r²SCAN single point (44 atoms, 32 k-points): 19 s on 4 vCPUs (Intel Xeon).", "r²SCAN single point (44 atoms, 120 k-points): 8 s on 16 vCPUs (Intel Xeon).", "r²SCAN single point with band energies, 3 runs (44 atoms, 32 k-points): from 5 s (bands at 35 k-points) to 11 s (bands at 87 k-points) on 16 vCPUs (AMD EPYC), summing to 24 s.", "r²SCAN+SOC single point with band energies (44 atoms, 32 k-points, with a search for the band edges over many further k-points): 14 s on 16 vCPUs (AMD EPYC).", "Together these used 18 vCPU-minutes.", "Of these, the runs added for a study of the band edges with spin–orbit coupling (methods run: r²SCAN, r²SCAN+SOC) used 14 vCPU-minutes.", "A calculation may also rest on runs that weren't added for it."]}}